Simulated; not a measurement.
{"formula": "NpAmO3", "space_group": "Pnma", "property": "Bader charges", "method": {"name": "r²SCAN+U (U = 1 eV on Np), with Bader's analysis of the density", "program": "our DFT code", "known_error": "In our tests on over 100 crystals, our DFT code's and VASP's mean charges of an element differed by 0.01 e in the median, and by about 0.3 e at most, in perchlorates, where our DFT code's match a calculation with all the electrons."}, "notes": ["A Bader charge is not an oxidation state: in a salt it's usually smaller, and in an alloy it also counts how the atoms share the space.", "Our own script averages the atoms' charges, and gives any maximum of the density on a bond between two like atoms of a non-metal or metalloid to those atoms.", "The values leave out spin–orbit coupling.", "The remaining notes are on the crystal's structure and ground state.", "Nearly all the compounds of Am from which the hull is built are copies of like elements' compounds, so a missing competing phase is likelier than usual.", "A partly filled 5f shell has several states in r²SCAN, and a calculation can end in one that is up to 0.1 eV per atom above the lowest, with another gap and another ranking of the magnetic orders. In our tests against measurement, r²SCAN bound trivalent americium too weakly, by about 0.8 eV for each Am atom, and tetravalent by 0.4. So it can make americium divalent where it really isn't.", "The ground state's moments on neptunium and americium are the spins alone, without the orbital moments that spin–orbit coupling brings. The real moments on neptunium and americium, and their order, may be quite different, or they may vanish.", "r²SCAN puts the filled 5f levels of americium too high and the empty ones too low, so the real gap may be much wider than r²SCAN's, as it was by 1.5 to 2 eV in our tests of three dioxides.", "With spin–orbit coupling a gap in r²SCAN+U is usually too narrow, so it needn't be nearer the real one than the gap without.", "r²SCAN+U can choose the wrong magnetic order, or give one to a crystal that really has none."], "values": {"mean_charges_e": {"Np": 2.37, "Am": 1.66, "O": -1.34}, "mean_basin_volumes_Å3": {"Np": 16.7, "Am": 20.3, "O": 13.8}}, "structure": {"cell": {"a": 6.142, "b": 8.595, "c": 5.95}, "sites": [["Np", "4a", 0, 0, 0], ["Am", "4c", 0.0511, 0.25, 0.4794], ["O", "4c", 0.4474, 0.25, 0.629], ["O", "8d", 0.1993, 0.5705, 0.6975]], "relaxed_in": "r²SCAN+U (U = 1 eV on Np)", "starting_structure": "a guess, made by putting other elements into another crystal's structure, with its cell estimated from like compounds, by learned potentials and a fit to DFT's volumes"}, "ground_state": {"method": "r²SCAN+U", "program": "our DFT code", "energy_above_hull_meV_per_atom": 22, "magnetic_order": "ferromagnetic"}, "run_times": {"this_property": ["Our DFT code, r²SCAN+U single point with Bader charges (20 atoms, 144 k-points, spin-polarised): 88 s on 16 vCPUs (Intel Xeon)."]}}